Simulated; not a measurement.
{"film": "amorphous Ga–Zn oxide (Ga:Zn = 1:1)", "defect": "an oxygen vacancy", "method": "Plane-wave PAW DFT in VASP 6.6.1, with the potentials In_d, Ga_d_GW, Zn, O and H, at 450 eV, in a periodic amorphous cell of about 72 metal atoms, made self-consistent at the one k-point (¼, ¼, ¼). Each run begins with a rough one in PBEsol, which in a charged cell gives a BRMIX warning, as it starts from neutral atoms. Every run is a single point at a structure that r²SCAN relaxed in our DFT code, in a cell that a learned potential had quenched. A defect's structure is a minimum from a search about one site. It needn't be the lowest there, nor its charge the stable one. The cell has one defect for about 100 O, and a uniform background cancels any charge. Its O are matched to the perfect film's by the least movement, which also names any vacant site, and a distance from the defect is from the nearest of that site and its H. r²SCAN and LAK are meta-GGAs, and HSE06 is a screened hybrid. A quadrupole coupling, as NMR sees it, is C_Q = eQV_zz/h, where V_zz is the largest principal value in size of the electric field gradient at the nucleus, with the atoms at rest and no spin. η is that tensor's asymmetry, from 0 to 1, and near 1 the sign of C_Q means little. Q is 2.85783 for ²H, −25.58 for ¹⁷O, 772 for ¹¹⁵In, 107 for ⁷¹Ga and 122 for ⁶⁷Zn, in mb (Pyykkö, Mol. Phys. 116, 1328, 2018), the last good to 8%. The cores are frozen, so their polarisation is left out. The atoms described are any H, any hydroxyl's O, the nearest metal to any H on metal and, where electrons are trapped, the nearby metal or pair of metals whose spheres gain most s electrons in r²SCAN. Beside an H, those must also match the metals that hold the electrons in our DFT code. If that leaves no O or no metal, the most changed one is added, which is that within 4 Å whose 1s level the defect moves most, up or down. In, Ga and Zn count as bonded to O within 2.65, 2.35 and 2.5 Å, and to H within 2.45, 2.2 and 2.25, and H to O within 1.3.", "film's_making": "The film is modelled by 8 cubic, periodic and stoichiometric cells of 162 atoms, with no surface and no hydrogen of their own. A learned potential cooled each from a melt, at 10 K/ps from 1,900 to 700 K, at no pressure. r²SCAN relaxed the cells to zero pressure, though a cube keeps a shear stress of about 1 GPa, and aged them: it put a vacancy (neutral, and +2) or a proton at each O, or a hydride beside each metal atom, relaxed, undid that and relaxed again, and kept any form that was over 0.04 eV lower with no O–O or metal–metal bond. A wider search can still find lower ones. A sputtered or ALD film isn't made so, and its structure may differ.", "known_errors": "Against PySCF's r²SCAN with all electrons in 11 small molecules, the gradients at In, Ga and Zn were on average 10 to 12% too small with the usual potentials, and 2 to 4% with semicore ones, which free the next s and p shells. With either they were about 4% too small at O, and 3% too large at H. In four cells of amorphous InGaZnO₄, semicore potentials raised In's by 10%, Ga's by 9% and Zn's by 4%. No value here is corrected for that. In five defects' cells with the usual potentials, a cutoff of 600 eV or four k-points moved an element's in r²SCAN by under 1% on average. No larger cell was tried, and no second code has repeated a film.", "lab_check": "Against seven measured couplings of Zn, Ga and O in crystalline oxides and hydroxides, r²SCAN's median miss was 20%, which misses our bar of 15%, LAK's 20% and HSE06's 18%. r²SCAN's were 20 to 26% too small at three Ga, 43% at the one Zn, and up to 17% too large at three O. With semicore potentials, which we tried afterwards, its median miss was 18%. We found none at In or H, or in a film.", "series": "Quadrupole couplings: oxygen vacancies in amorphous Ga–Zn oxide (Ga:Zn = 1:1)", "cell": {"name": "cell 4, site 106", "atoms_with_no_defect": "Ga36 Zn36 O90", "side_Å": 12.64, "film's_density_g/cm³": 5.17}, "charge": "0", "metals_about_the_vacant_site_in_the_perfect_film": "GaZn2", "atoms_within_4_Å_of_the_defect_or_described_below,_by_their_numbers_in_this_cell,_xyz_in_Å": "the vacant site: 0.00 0.00 0.00; Zn 36: 1.37 0.21 -0.22; Ga 24: -0.47 1.13 1.15; Zn 38: -0.65 -1.56 -0.86; O 141: -0.97 2.60 0.10; O 117: 2.33 -1.27 -0.85; O 103: 1.44 1.83 -1.67; O 84: -2.03 0.62 1.96; O 128: -2.00 -2.10 0.92; Ga 33: -0.23 2.63 -1.60; O 143: 2.89 1.28 0.84; O 83: 0.50 1.92 2.60; O 122: -2.32 -1.37 -1.94; Ga 3: -3.13 -0.67 1.26; O 104: -1.34 1.78 -2.79; O 106: -0.18 -3.55 -0.47; O 73: 0.08 -2.23 -2.84; Zn 50: -2.67 0.40 -2.59; Ga 26: 2.14 2.52 2.04", "nuclei": [{"nucleus": "¹⁷O of atom 103", "is": "the most changed O within 4 Å", "neighbours_(and_how_many_O_each_metal_has)": "Ga at 1.85 Å (4 O), Ga at 2.00 Å (6 O), Zn at 2.04 Å (4 O), Zn at 2.18 Å (3 O)", "from_the_defect_Å": 2.87, "in_the_perfect_film": "Ga at 1.88 Å (4 O), Ga at 1.94 Å (4 O), Zn at 2.11 Å (4 O), Zn at 2.12 Å (4 O)", "moved_from_there_Å": 0.18, "in_the_perfect_film_in_r²SCAN": {"C_Q_MHz": 3.59, "η": 0.48}, "C_Q_MHz": {"r²SCAN": 2.55, "LAK": 2.41, "HSE06": 2.68}, "η": {"r²SCAN": 0.91, "LAK": 0.94, "HSE06": 0.91}}, {"nucleus": "⁶⁷Zn of atom 36", "is": "a metal with a share of the trapped electrons", "neighbours": "O at 1.87, 2.13 and 2.18 Å; nearest metal Ga at 2.48 Å", "from_the_defect_Å": 1.41, "in_the_perfect_film": "O at 1.85, 1.90, 2.03 and 2.12 Å; nearest metal Zn at 2.88 Å", "moved_from_there_Å": 0.52, "s_electrons_gained_in_r²SCAN": 0.08, "in_the_perfect_film_in_r²SCAN": {"C_Q_MHz": 26.3, "η": 0.65}, "C_Q_MHz": {"r²SCAN": -27.2, "LAK": -27.7, "HSE06": -28.9}, "η": {"r²SCAN": 0.62, "LAK": 0.63, "HSE06": 0.62}}, {"nucleus": "⁷¹Ga of atom 24", "is": "a metal with a share of the trapped electrons", "neighbours": "O at 1.83, 1.87 and 1.92 Å; nearest metal Zn at 2.48 Å", "from_the_defect_Å": 1.68, "in_the_perfect_film": "O at 1.80, 1.84, 1.85 and 1.88 Å; nearest metal Zn at 3.12 Å", "moved_from_there_Å": 0.2, "s_electrons_gained_in_r²SCAN": 0.07, "in_the_perfect_film_in_r²SCAN": {"C_Q_MHz": -9.9, "η": 0.98}, "C_Q_MHz": {"r²SCAN": -14.0, "LAK": -14.6, "HSE06": -14.3}, "η": {"r²SCAN": 0.82, "LAK": 0.8, "HSE06": 0.81}}], "other_atoms_within_4_Å": {"columns": "the atom (and its neighbours), its distance from the defect in Å, C_Q in MHz in the perfect film in r²SCAN, the same here in r²SCAN, LAK and HSE06, and η here in r²SCAN", "rows": ["Zn 38 (4 O, was 5 O) 1.90 -19.0 -10.8 -10.9 -11.0 0.66", "O 141 (Ga2Zn, was Ga2Zn2) 2.78 3.64 4.01 3.75 4.19 0.37", "O 117 (GaZn2) 2.79 4.83 4.16 3.89 4.34 0.39", "O 84 (Ga2Zn) 2.89 4.55 4.60 4.20 4.85 0.30", "O 128 (GaZn3) 3.04 3.71 2.99 2.76 3.12 0.55", "Ga 33 (4 O) 3.09 13.2 11.0 11.1 11.4 0.58", "O 143 (GaZn3) 3.27 2.33 1.74 1.52 1.89 0.45", "O 83 (Ga3) 3.28 6.05 5.85 5.37 6.10 0.27", "O 122 (GaZn3) 3.32 2.54 2.27 -2.15 2.35 0.95", "Ga 3 (4 O) 3.44 7.2 9.1 9.1 9.4 0.24", "O 104 (Ga2Zn) 3.57 4.70 4.26 4.00 4.45 0.52", "O 106 (Ga2Zn2) 3.59 2.75 2.45 2.24 2.57 0.41", "O 73 (GaZn3) 3.61 -3.30 -3.30 -3.17 -3.42 0.49", "Zn 50 (4 O) 3.74 35.3 38.3 39.1 39.0 0.12", "Ga 26 (4 O) 3.88 15.0 14.0 13.9 14.4 0.66"]}, "run_times": ["r²SCAN ground state, with core levels and field gradients, in VASP, 2 runs (161 to 162 atoms): 352 to 473 s each on 16 vCPUs (AMD EPYC, Intel Xeon).", "LAK ground state, with core levels and field gradients, in VASP (161 atoms): 640 s on 16 vCPUs (AMD EPYC).", "HSE06 ground state, with core levels and field gradients, in VASP (161 atoms): 3,062 s on 16 vCPUs (AMD EPYC)."]}